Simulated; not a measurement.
{"formula": "Mg2AlTaN4", "space_group": "Pmn2_1", "property": "Seebeck coefficient against doping and temperature", "of": {"carriers": "holes"}, "method": {"name": "Boltzmann equation at a constant relaxation time, on r²SCAN's bands with spin–orbit coupling", "program": "The DFT code and BoltzTraP2 26.3.1", "known_error": "In our only tests with gaps over 1 eV in r²SCAN, on three oxides and TiCoSb, whose gaps reach 2.2 eV, it fell short of all 14 measured coefficients, typically by a third."}, "notes": ["BoltzTraP2 interpolated the bands from 192 k-points that symmetry leaves distinct, and misses further points near the edges by about 1 meV.", "Each mass is that of one parabolic band with as many holes and the same conductivity or Seebeck coefficient.", "The values without an axis are for grains of all orientations side by side.", "While one sign of carrier conducts, the coefficient depends on how the relaxation time changes with energy, and not on its length. The second set of values has scattering in proportion to the density of states, which in doped crystals missed measurements by more, nearly always falling short, and sometimes had the wrong sign.", "Doping only moves the Fermi level in the static crystal's bands, which is crude at 10²¹ per cm³. Phonon drag and polarons are left out, and whether the crystal can be so doped or so heated isn't calculated.", "The remaining notes are on the crystal's structure and ground state.", "The gap in r²SCAN is typically 20 to 30% too narrow, by our tests."], "caution": "Some of these results are doubtful; see the notes after them.", "structure": {"cell": {"a": 6.572, "b": 5.822, "c": 5.156}, "sites": [["Mg", "4b", 0.2498, 0.1669, 0], ["Al", "2a", 0, 0.3327, 0.4915], ["Ta", "2a", 0, 0.6586, 0.9934], ["N", "2a", 0, 0.3492, 0.1252], ["N", "2a", 0, 0.6388, 0.6194], ["N", "4b", 0.2466, 0.1827, 0.589]], "relaxed_in": "r²SCAN", "starting_structure": "a calculated one from the Alexandria database"}, "values": {"net_doping_per_cm3": [1e+18, 1e+19, 1e+20, 1e+21], "seebeck_coefficient_microvolt_per_K": {"300 K": [634, 437, 252, 129], "600 K": [774, 576, 381, 201], "900 K": [829, 631, 433, 240]}, "seebeck_coefficient_with_scattering_by_density_of_states_microvolt_per_K": {"300 K": [545, 348, 160, 16], "600 K": [665, 467, 272, 101], "900 K": [740, 542, 345, 161]}, "seebeck_coefficient_by_axis_microvolt_per_K": {"a": {"300 K": [627, 430, 244, 130], "600 K": [776, 578, 383, 207], "900 K": [834, 635, 438, 245]}, "b": {"300 K": [647, 450, 265, 140], "600 K": [786, 588, 392, 210], "900 K": [832, 634, 436, 241]}, "c": {"300 K": [632, 435, 250, 122], "600 K": [764, 566, 371, 191], "900 K": [823, 625, 427, 235]}}, "conductivity_over_relaxation_time_1e18_per_ohm_m_s": {"300 K": [0.015, 0.15, 1.5, 11], "600 K": [0.01, 0.1, 1.0, 9.1], "900 K": [0.008, 0.08, 0.79, 7.4]}, "conductivity_over_relaxation_time_by_axis_1e18_per_ohm_m_s": {"a": {"300 K": [0.016, 0.16, 1.5, 11], "600 K": [0.01, 0.1, 1.0, 8.9], "900 K": [0.008, 0.08, 0.79, 7.4]}, "b": {"300 K": [0.012, 0.12, 1.1, 9.6], "600 K": [0.0088, 0.088, 0.87, 8.0], "900 K": [0.007, 0.07, 0.69, 6.5]}, "c": {"300 K": [0.019, 0.19, 1.8, 14], "600 K": [0.012, 0.12, 1.2, 10], "900 K": [0.009, 0.09, 0.89, 8.2]}}, "fermi_level_below_the_valence_band_top_eV": {"300 K": [-0.12, -0.06, 0.0, 0.09], "600 K": [-0.33, -0.21, -0.09, 0.05], "900 K": [-0.56, -0.38, -0.2, -0.01]}, "conductivity_mass_in_electron_masses": {"300 K": [1.8, 1.8, 1.9, 2.5], "600 K": [2.7, 2.7, 2.7, 3.1], "900 K": [3.5, 3.5, 3.6, 3.8]}, "seebeck_mass_in_electron_masses": {"300 K": [3.0, 3.0, 3.2, 5.0], "600 K": [4.4, 4.4, 4.5, 4.9], "900 K": [4.5, 4.5, 4.5, 4.5]}, "highest_power_factor_over_relaxation_time_1e10_W_per_m_K2_s": {"300 K": 19, "600 K": 37, "900 K": 43}, "doping_at_that_power_factor_per_cm3": {"300 K": 1e+21, "600 K": 1e+21, "900 K": 1e+21}, "seebeck_coefficient_at_that_power_factor_microvolt_per_K": {"300 K": 129, "600 K": 201, "900 K": 240}, "gap_of_these_bands_eV": 3.86}, "ground_state": {"method": "r²SCAN", "program": "dft", "energy_above_hull_meV_per_atom": 54, "magnetic_order": "none"}, "notes_on_the_results": {"notes": ["The bands have a gap of 3.86 eV, against a gap of 3.94 eV without spin–orbit coupling.", "Within 0.3 eV of their top, the valence bands have maxima at a point near k = (0, 0, 0.44) (2 valleys, in one spin–orbit branch), at a point near k = (0, 0, 0.44) (one valley, in one spin–orbit branch), at the zone-boundary point k = (0, 0, 0.5) (one valley, 0.01 eV lower), at a point near k = (0.5, 0.27, 0.4) (2 valleys, 0.10 eV lower) and further off at other points. Here k is in the reciprocal axes of the conventional cell. Valleys with a barrier of under 15 meV between them count as one. Where the coupling parts the spins, a valley that is named for a point may lie beside it.", "The highest power factor is sought among the dopings of 10¹⁷ to 10²¹ per cm³ that give the coefficient the carriers' own sign, and leave the Fermi level within 0.5 eV of the gap. At 300, 600 and 900 K it is still rising at one of those limits."]}, "run_times": {"this_property": ["r²SCAN+SOC single point with band energies, 3 runs (16 atoms, 48 k-points): from 16 s (bands at 45 k-points) to 98 s (bands at 164 k-points) on 16 vCPUs, summing to 2.4 min.", "BoltzTraP2, band interpolation and Boltzmann transport (16 atoms, 30 bands, 192 irreducible k-points): 9 s on 4 vCPUs (AMD EPYC).", "BoltzTraP2, band interpolation and search for valleys (16 atoms, 30 bands, 192 irreducible k-points): 3 s on 4 vCPUs (AMD EPYC).", "Together these used 38 vCPU-minutes."]}}